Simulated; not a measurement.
{"series": "the reactions of one bond (at C155–O200, one of the stack's own C–O bonds) in a stack of SiO₂ on 4H-SiC(1-100), by the reagent", "what_changes": "the reagent", "about": "These values are gathered from the members' own records, and the series may have further members that aren't given here. A pair of members is compared in the methods that have both. The methods disagree on it if two put it in opposite orders, each by more than any stated margin, and it's otherwise too close to tell if one is within that margin. Signs are counted likewise. A percentage is null where the mean size is within the margin. Agreement between methods doesn't show that they're right.", "quantities": [{"quantity": "the barrier from the start, in eV", "methods_and_checks": ["Plane-wave PAW DFT, with waves that fade out about a cutoff of 510 eV and end at 561, the one k-point (¼, ¼, ¼) and 0.01 eV of Gaussian smearing. A learned potential proposed each route, and r²SCAN and HSE06 each relaxed its ends and its elastic band, unless a member's note says otherwise. The other hybrids are single points on HSE06's path, and the other functionals on r²SCAN's. Each member has its own lowest route, so the partner atoms can differ, as well as what the series changes. A route has a start and an end. Each is this route's own local minimum, with the reactants or the products side by side, and their lowest form can lie well under it. Against 10 measured activation energies of H₂'s reaction with dangling bonds and of the H's loss, with zero-point terms, HSE06 was 0.35 eV off on average (16% of their size). That missed our marks, but beat predicting no change between like cases. The others' mean misses were: HISS 0.36 eV (17%), r²SCAN 0.39 eV (18%). At the Si and Ge of a channel, its barriers counted from H₂ in the gas were on average 0.33 eV too low (21%), and its energies to free an H atom 0.48 eV too high (18%). Some of the measured barriers count from H₂ dissolved in the oxide, which could move that first error by 0.1 eV (6%) either way. Those are all in Si, SiGe, SiC or SiO₂, and no other material's, passivant's or step's energy was checked."], "members": [{"member": "HF", "note": "The step is C–O + HF → C–F + H–O. In HSE06 and r²SCAN an atom over 5 Å away moves by over 0.4 Å between the ends, so the energies may include a change in the stack itself.", "HSE06": 2.14, "HISS": 2.21, "r²SCAN": 1.86, "r²SCAN+rVV10": 1.86, "RPBE": 1.76}, {"member": "H₂", "note": "The step is C–O + H₂ → C–H + H–O. In HSE06 and r²SCAN an atom over 5 Å away moves by over 0.4 Å between the ends, so the energies may include a change in the stack itself.", "HSE06": 2.54, "HISS": 2.75, "r²SCAN": 2.39, "r²SCAN+rVV10": 2.39, "RPBE": 2.3}, {"member": "H₂O", "note": "The step is C–O + H₂O → C–OH + H–O. In HSE06 and r²SCAN an atom over 5 Å away moves by over 0.4 Å between the ends, so the energies may include a change in the stack itself. In HSE06 the path passes a well of at least 0.49 eV, so it is more than one step, and only one of its tops was climbed. In r²SCAN another route's start, with the reactants placed otherwise, lies 0.09 eV under this one's, so the barrier from there is that much higher. In r²SCAN another route's end, with the products placed otherwise, lies 0.08 eV under this one's, so the barrier from there is that much higher.", "HSE06": 2.1, "HISS": 2.26, "r²SCAN": 1.83, "r²SCAN+rVV10": 1.83, "RPBE": 1.71}], "agreement": {"margin": 0.05, "all methods": {"on_each_member's_sign": {"agree": 3, "disagree": 0}, "on_each_pair's_order": {"agree": 2, "disagree": 0, "too_close_to_tell": 1}}, "HISS against HSE06": {"on_each_member's_sign": {"agree": 3, "disagree": 0}, "on_each_pair's_order": {"agree": 2, "disagree": 0, "too_close_to_tell": 1}, "mean_difference": 0.147, "mean_absolute_difference_as_percent_of_the_mean_size": 6.5, "mean_absolute_difference_in_changes_between_members_as_percent_of_their_mean_size": 31.8}, "r²SCAN against HSE06": {"on_each_member's_sign": {"agree": 3, "disagree": 0}, "on_each_pair's_order": {"agree": 2, "disagree": 0, "too_close_to_tell": 1}, "mean_difference": -0.233, "mean_absolute_difference_as_percent_of_the_mean_size": 10.3, "mean_absolute_difference_in_changes_between_members_as_percent_of_their_mean_size": 29.5}, "r²SCAN+rVV10 against HSE06": {"on_each_member's_sign": {"agree": 3, "disagree": 0}, "on_each_pair's_order": {"agree": 2, "disagree": 0, "too_close_to_tell": 1}, "mean_difference": -0.233, "mean_absolute_difference_as_percent_of_the_mean_size": 10.3, "mean_absolute_difference_in_changes_between_members_as_percent_of_their_mean_size": 29.5}, "RPBE against HSE06": {"on_each_member's_sign": {"agree": 3, "disagree": 0}, "on_each_pair's_order": {"agree": 2, "disagree": 0, "too_close_to_tell": 1}, "mean_difference": -0.337, "mean_absolute_difference_as_percent_of_the_mean_size": 14.9, "mean_absolute_difference_in_changes_between_members_as_percent_of_their_mean_size": 34.1}}}, {"quantity": "the reverse barrier, in eV", "methods_and_checks": ["Plane-wave PAW DFT, with waves that fade out about a cutoff of 510 eV and end at 561, the one k-point (¼, ¼, ¼) and 0.01 eV of Gaussian smearing. A learned potential proposed each route, and r²SCAN and HSE06 each relaxed its ends and its elastic band, unless a member's note says otherwise. The other hybrids are single points on HSE06's path, and the other functionals on r²SCAN's. Each member has its own lowest route, so the partner atoms can differ, as well as what the series changes. A route has a start and an end. Each is this route's own local minimum, with the reactants or the products side by side, and their lowest form can lie well under it. Against 10 measured activation energies of H₂'s reaction with dangling bonds and of the H's loss, with zero-point terms, HSE06 was 0.35 eV off on average (16% of their size). That missed our marks, but beat predicting no change between like cases. The others' mean misses were: HISS 0.36 eV (17%), r²SCAN 0.39 eV (18%). At the Si and Ge of a channel, its barriers counted from H₂ in the gas were on average 0.33 eV too low (21%), and its energies to free an H atom 0.48 eV too high (18%). Some of the measured barriers count from H₂ dissolved in the oxide, which could move that first error by 0.1 eV (6%) either way. Those are all in Si, SiGe, SiC or SiO₂, and no other material's, passivant's or step's energy was checked."], "members": [{"member": "HF", "note": "The step is C–O + HF → C–F + H–O. In HSE06 and r²SCAN an atom over 5 Å away moves by over 0.4 Å between the ends, so the energies may include a change in the stack itself.", "HSE06": 0.97, "HISS": 1.03, "r²SCAN": 0.75, "r²SCAN+rVV10": 0.74, "RPBE": 0.74}, {"member": "H₂", "note": "The step is C–O + H₂ → C–H + H–O. In HSE06 and r²SCAN an atom over 5 Å away moves by over 0.4 Å between the ends, so the energies may include a change in the stack itself.", "HSE06": 4.16, "HISS": 4.41, "r²SCAN": 3.98, "r²SCAN+rVV10": 3.94, "RPBE": 3.86}, {"member": "H₂O", "note": "The step is C–O + H₂O → C–OH + H–O. In HSE06 and r²SCAN an atom over 5 Å away moves by over 0.4 Å between the ends, so the energies may include a change in the stack itself. In HSE06 the path passes a well of at least 0.49 eV, so it is more than one step, and only one of its tops was climbed. In r²SCAN another route's start, with the reactants placed otherwise, lies 0.09 eV under this one's, so the barrier from there is that much higher. In r²SCAN another route's end, with the products placed otherwise, lies 0.08 eV under this one's, so the barrier from there is that much higher.", "HSE06": 1.56, "HISS": 1.64, "r²SCAN": 1.3, "r²SCAN+rVV10": 1.3, "RPBE": 1.32}], "agreement": {"margin": 0.05, "all methods": {"on_each_member's_sign": {"agree": 3, "disagree": 0}, "on_each_pair's_order": {"agree": 3, "disagree": 0}}, "HISS against HSE06": {"on_each_member's_sign": {"agree": 3, "disagree": 0}, "on_each_pair's_order": {"agree": 3, "disagree": 0}, "mean_difference": 0.13, "mean_absolute_difference_as_percent_of_the_mean_size": 5.8, "mean_absolute_difference_in_changes_between_members_as_percent_of_their_mean_size": 6.0}, "r²SCAN against HSE06": {"on_each_member's_sign": {"agree": 3, "disagree": 0}, "on_each_pair's_order": {"agree": 3, "disagree": 0}, "mean_difference": -0.22, "mean_absolute_difference_as_percent_of_the_mean_size": 9.9, "mean_absolute_difference_in_changes_between_members_as_percent_of_their_mean_size": 2.5}, "r²SCAN+rVV10 against HSE06": {"on_each_member's_sign": {"agree": 3, "disagree": 0}, "on_each_pair's_order": {"agree": 3, "disagree": 0}, "mean_difference": -0.237, "mean_absolute_difference_as_percent_of_the_mean_size": 10.6, "mean_absolute_difference_in_changes_between_members_as_percent_of_their_mean_size": 1.3}, "RPBE against HSE06": {"on_each_member's_sign": {"agree": 3, "disagree": 0}, "on_each_pair's_order": {"agree": 3, "disagree": 0}, "mean_difference": -0.257, "mean_absolute_difference_as_percent_of_the_mean_size": 11.5, "mean_absolute_difference_in_changes_between_members_as_percent_of_their_mean_size": 2.2}}}, {"quantity": "the reaction energy, in eV", "methods_and_checks": ["Plane-wave PAW DFT, with waves that fade out about a cutoff of 510 eV and end at 561, the one k-point (¼, ¼, ¼) and 0.01 eV of Gaussian smearing. A learned potential proposed each route, and r²SCAN and HSE06 each relaxed its ends and its elastic band, unless a member's note says otherwise. The other hybrids are single points on HSE06's path, and the other functionals on r²SCAN's. Each member has its own lowest route, so the partner atoms can differ, as well as what the series changes. A route has a start and an end. Each is this route's own local minimum, with the reactants or the products side by side, and their lowest form can lie well under it. Against 10 measured activation energies of H₂'s reaction with dangling bonds and of the H's loss, with zero-point terms, HSE06 was 0.35 eV off on average (16% of their size). That missed our marks, but beat predicting no change between like cases. The others' mean misses were: HISS 0.36 eV (17%), r²SCAN 0.39 eV (18%). At the Si and Ge of a channel, its barriers counted from H₂ in the gas were on average 0.33 eV too low (21%), and its energies to free an H atom 0.48 eV too high (18%). Some of the measured barriers count from H₂ dissolved in the oxide, which could move that first error by 0.1 eV (6%) either way. Those are all in Si, SiGe, SiC or SiO₂, and no other material's, passivant's or step's energy was checked."], "members": [{"member": "HF", "note": "The step is C–O + HF → C–F + H–O. In HSE06 and r²SCAN an atom over 5 Å away moves by over 0.4 Å between the ends, so the energies may include a change in the stack itself.", "HSE06": 1.16, "HISS": 1.18, "r²SCAN": 1.11, "r²SCAN+rVV10": 1.12, "RPBE": 1.02}, {"member": "H₂", "note": "The step is C–O + H₂ → C–H + H–O. In HSE06 and r²SCAN an atom over 5 Å away moves by over 0.4 Å between the ends, so the energies may include a change in the stack itself.", "HSE06": -1.61, "HISS": -1.67, "r²SCAN": -1.58, "r²SCAN+rVV10": -1.56, "RPBE": -1.56}, {"member": "H₂O", "note": "The step is C–O + H₂O → C–OH + H–O. In HSE06 and r²SCAN an atom over 5 Å away moves by over 0.4 Å between the ends, so the energies may include a change in the stack itself. In HSE06 the path passes a well of at least 0.49 eV, so it is more than one step, and only one of its tops was climbed. In r²SCAN another route's start, with the reactants placed otherwise, lies 0.09 eV under this one's, so the barrier from there is that much higher. In r²SCAN another route's end, with the products placed otherwise, lies 0.08 eV under this one's, so the barrier from there is that much higher.", "HSE06": 0.54, "HISS": 0.61, "r²SCAN": 0.52, "r²SCAN+rVV10": 0.52, "RPBE": 0.4}], "agreement": {"margin": 0.05, "all methods": {"on_each_member's_sign": {"agree": 3, "disagree": 0}, "on_each_pair's_order": {"agree": 3, "disagree": 0}}, "HISS against HSE06": {"on_each_member's_sign": {"agree": 3, "disagree": 0}, "on_each_pair's_order": {"agree": 3, "disagree": 0}, "mean_difference": 0.01, "mean_absolute_difference_as_percent_of_the_mean_size": 4.5, "mean_absolute_difference_in_changes_between_members_as_percent_of_their_mean_size": 4.7}, "r²SCAN against HSE06": {"on_each_member's_sign": {"agree": 3, "disagree": 0}, "on_each_pair's_order": {"agree": 3, "disagree": 0}, "mean_difference": -0.0133, "mean_absolute_difference_as_percent_of_the_mean_size": 3.0, "mean_absolute_difference_in_changes_between_members_as_percent_of_their_mean_size": 2.9}, "r²SCAN+rVV10 against HSE06": {"on_each_member's_sign": {"agree": 3, "disagree": 0}, "on_each_pair's_order": {"agree": 3, "disagree": 0}, "mean_difference": -0.00333, "mean_absolute_difference_as_percent_of_the_mean_size": 3.3, "mean_absolute_difference_in_changes_between_members_as_percent_of_their_mean_size": 3.2}, "RPBE against HSE06": {"on_each_member's_sign": {"agree": 3, "disagree": 0}, "on_each_pair's_order": {"agree": 3, "disagree": 0}, "mean_difference": -0.0767, "mean_absolute_difference_as_percent_of_the_mean_size": 10.0, "mean_absolute_difference_in_changes_between_members_as_percent_of_their_mean_size": 6.9}}}, {"quantity": "the top's height over the separated reactants, with the site neutral, any molecule in the gas and any carrier at the band edge of 4H-SiC, in eV", "methods_and_checks": ["Plane-wave PAW DFT, with waves that fade out about a cutoff of 510 eV and end at 561, the one k-point (¼, ¼, ¼) and 0.01 eV of Gaussian smearing. A learned potential proposed each route, and r²SCAN and HSE06 each relaxed its ends and its elastic band, unless a member's note says otherwise. The other hybrids are single points on HSE06's path, and the other functionals on r²SCAN's. Each member has its own lowest route, so the partner atoms can differ, as well as what the series changes. A route has a start and an end. Each is this route's own local minimum, with the reactants or the products side by side, and their lowest form can lie well under it. Against 10 measured activation energies of H₂'s reaction with dangling bonds and of the H's loss, with zero-point terms, HSE06 was 0.35 eV off on average (16% of their size). That missed our marks, but beat predicting no change between like cases. The others' mean misses were: HISS 0.36 eV (17%), r²SCAN 0.39 eV (18%). At the Si and Ge of a channel, its barriers counted from H₂ in the gas were on average 0.33 eV too low (21%), and its energies to free an H atom 0.48 eV too high (18%). Some of the measured barriers count from H₂ dissolved in the oxide, which could move that first error by 0.1 eV (6%) either way. Those are all in Si, SiGe, SiC or SiO₂, and no other material's, passivant's or step's energy was checked."], "members": [{"member": "HF", "note": "The step is C–O + HF → C–F + H–O. In HSE06 and r²SCAN an atom over 5 Å away moves by over 0.4 Å between the ends, so the energies may include a change in the stack itself.", "HSE06": 2.18, "HISS": 2.18, "r²SCAN": 1.64, "r²SCAN+rVV10": 1.46, "RPBE": 2.26}, {"member": "H₂", "note": "The step is C–O + H₂ → C–H + H–O. In HSE06 and r²SCAN an atom over 5 Å away moves by over 0.4 Å between the ends, so the energies may include a change in the stack itself.", "HSE06": 2.95, "HISS": 3.09, "r²SCAN": 2.7, "r²SCAN+rVV10": 2.58, "RPBE": 3.01}, {"member": "H₂O", "note": "The step is C–O + H₂O → C–OH + H–O. In HSE06 and r²SCAN an atom over 5 Å away moves by over 0.4 Å between the ends, so the energies may include a change in the stack itself. In HSE06 the path passes a well of at least 0.49 eV, so it is more than one step, and only one of its tops was climbed. In r²SCAN another route's start, with the reactants placed otherwise, lies 0.09 eV under this one's, so the barrier from there is that much higher. In r²SCAN another route's end, with the products placed otherwise, lies 0.08 eV under this one's, so the barrier from there is that much higher.", "HSE06": 2.77, "HISS": 2.82, "r²SCAN": 2.21, "r²SCAN+rVV10": 1.97, "RPBE": 2.96}], "agreement": {"margin": 0.05, "all methods": {"on_each_member's_sign": {"agree": 3, "disagree": 0}, "on_each_pair's_order": {"agree": 2, "disagree": 0, "too_close_to_tell": 1}}, "HISS against HSE06": {"on_each_member's_sign": {"agree": 3, "disagree": 0}, "on_each_pair's_order": {"agree": 3, "disagree": 0}, "mean_difference": 0.0633, "mean_absolute_difference_as_percent_of_the_mean_size": 2.4, "mean_absolute_difference_in_changes_between_members_as_percent_of_their_mean_size": 18.2}, "r²SCAN against HSE06": {"on_each_member's_sign": {"agree": 3, "disagree": 0}, "on_each_pair's_order": {"agree": 3, "disagree": 0}, "mean_difference": -0.45, "mean_absolute_difference_as_percent_of_the_mean_size": 17.1, "mean_absolute_difference_in_changes_between_members_as_percent_of_their_mean_size": 40.3}, "r²SCAN+rVV10 against HSE06": {"on_each_member's_sign": {"agree": 3, "disagree": 0}, "on_each_pair's_order": {"agree": 3, "disagree": 0}, "mean_difference": -0.63, "mean_absolute_difference_as_percent_of_the_mean_size": 23.9, "mean_absolute_difference_in_changes_between_members_as_percent_of_their_mean_size": 55.8}, "RPBE against HSE06": {"on_each_member's_sign": {"agree": 3, "disagree": 0}, "on_each_pair's_order": {"agree": 2, "disagree": 0, "too_close_to_tell": 1}, "mean_difference": 0.11, "mean_absolute_difference_as_percent_of_the_mean_size": 4.2, "mean_absolute_difference_in_changes_between_members_as_percent_of_their_mean_size": 16.9}}}]}